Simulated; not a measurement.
{"formula": "La2Mg6In3", "space_group": "P-62m", "property": "plasma frequency and Fermi velocity", "method": {"name": "r²SCAN", "program": "The DFT code and BoltzTraP2 26.3.1", "known_error": "In our tests on 28 metals, its plasma frequencies missed the measured ones by 13% in the median and were mostly too high, most of all in the magnets Fe and FeSn, at 1.7 and 2.6 times the measured."}, "notes": ["BoltzTraP2 interpolated the bands from 405 irreducible k-points. The sums over the Fermi surface are at 300 K, without spin–orbit coupling. The plasma frequency is Drude's, unscreened. All electrons are taken to have one mean free path λ, which isn't calculated. Correlations that make electrons heavier are left out."], "values": {"plasma_frequency_eV": 2.91, "rms_fermi_velocity_1e5_m_per_s": 4.09, "resistivity_times_mean_free_path_1e-16_ohm_m2": 25.1, "lowest_plasma_frequency_eV": 2.75, "highest_plasma_frequency_eV": 3.22, "resistivity_times_mean_free_path_along_best_axis_1e-16_ohm_m2": 19.3, "resistivity_times_mean_free_path_along_worst_axis_1e-16_ohm_m2": 29.5}, "structure": {"cell": {"a": 8.541, "c": 4.692}, "sites": [["La", "2c", "1/3", "2/3", 0], ["Mg", "3f", 0.2039, 0, 0], ["Mg", "3g", 0.7244, 0, 0.5], ["In", "3g", 0.3926, 0, 0.5]], "relaxed_in": "r²SCAN", "starting_structure": "a calculated one from the Alexandria database"}, "ground_state": {"method": "r²SCAN", "program": "dft", "energy_above_hull_meV_per_atom": 72, "magnetic_order": "none"}, "notes_on_the_results": {"notes": ["The plasma frequency is 2.75 eV in the ab plane and 3.22 along c, with a root mean square of 2.91. On their own k-mesh, these sums have 0.52 states per eV and atom at the Fermi level.", "The resistivity times λ is 29.5 × 10⁻¹⁶ Ω m² in the ab plane and 19.3 along c, with a harmonic mean of 25.1."]}, "run_times": {"this_property": ["r²SCAN single point with band energies (11 atoms, 225 k-points, bands at 42 k-points): 32 s on 4 vCPUs (Intel Xeon).", "r²SCAN single point with band energies, 6 runs (11 atoms, 225 k-points): from 12 s (bands at 80 k-points) to 33 s (bands at 320 k-points) on 16 vCPUs (AMD EPYC), summing to 2.4 min.", "BoltzTraP2, band interpolation and Boltzmann transport, 4 runs (11 atoms, 9 bands): from 2 s (42 irreducible k-points) to 4 s (405 irreducible k-points) on 4 vCPUs (AMD EPYC), summing to 13 s.", "Together these used 42 vCPU-minutes."]}}